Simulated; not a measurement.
{"formula": "K5CuSb2", "space_group": "R-3m", "property": "relaxed structure and formation energy", "method": {"name": "r²SCAN+rVV10", "program": "dft", "known_error": "On compounds with a large volume per atom in our tests, it missed measured formation enthalpies by 0.06 eV per atom and volumes by 1.7% on average. Its competing phases and elements may have used one too. Put on one zero, their energies agreed within 0.13 meV per atom in nine of ten, but about one magnetic run in fifty ended in another state."}, "notes": ["A learned potential took the relaxation's first steps, and DFT finished it. No distortion of lower symmetry was looked for, except any that an order of spins or orbitals brings, so the crystal may be unstable against one.", "The values with spin–orbit coupling rest on a further run, with no atom moved. All the others leave it out.", "The hull is built from a list of measured and predicted phases of these elements, in the same method. Most of those were relaxed by a learned potential and then loosely by DFT, which in a few left the potential's cell as it was.", "In our tests the cohesive energies of 22 transition metals missed by 0.4 eV per atom on average, and a compound carries its elements' errors in proportion.", "A label such as K1 counts that element's sites, in the structure's order.", "The formation energy is relative to bcc K, fcc Cu and rhombohedral Sb.", "The gap in r²SCAN+rVV10 is typically 20 to 30% too narrow, by our tests.", "With spin–orbit coupling a gap in r²SCAN+rVV10 is usually too narrow, so it needn't be nearer the real one than the gap without."], "values": {"formation_energy_eV_per_atom": -0.481, "energy_above_hull_meV_per_atom": 4, "cohesive_energy_eV_per_atom": 2.27, "band_gap_eV": 1.33, "gap_is_direct": false, "least_direct_gap_eV": 1.48, "density_g_per_cm3": 2.99, "volume_Å3_per_atom": 34.92, "magnetic_order": "none", "formation_energy_with_spin_orbit_eV_per_atom": -0.481, "band_gap_with_spin_orbit_eV": 1.2, "least_direct_gap_with_spin_orbit_eV": 1.35, "dimensions_of_bonding": 3, "is_polar": false, "nearest_neighbours_Å": {"Cu–Sb": 2.47, "K–Sb": 3.49, "K–Cu": 3.5, "K–K": 3.68}, "neighbours": {"K1": "8 K (6 at 3.68 and 2 at 3.80 Å) and 6 Sb at 4.04 Å", "K2": "3 Cu at 3.50 Å, 3 Sb at 3.77 Å and 8 K (4 at 3.80, 1 at 4.10 and 3 at 4.17 Å)", "K3": "4 Sb (3 at 3.49 and 1 at 3.57 Å) and 7 K (3 at 3.68, 1 at 4.10 and 3 at 4.17 Å)", "Cu": "2 Sb at 2.47 Å (180° apart) and 6 K at 3.50 Å", "Sb": "1 Cu at 2.47 Å and 10 K at 3.49 to 4.04 Å [3 more K at 4.75 Å]"}, "lowest_mixture_of_other_formulas": [{"formula": "K3Sb", "space_group": "P6_3/mmc", "share_of_atoms": 0.5, "formation_energy_eV_per_atom": -0.551, "structure_is_from": "the Materials Project"}, {"formula": "K2Sb", "space_group": "Pnma", "share_of_atoms": 0.375, "formation_energy_eV_per_atom": -0.56, "structure_is_by_analogy": true}, {"formula": "Cu", "share_of_atoms": 0.125}], "energy_above_that_mixture_meV_per_atom": 4}, "structure": {"cell": {"a": 5.892, "c": 27.878}, "sites": [["K", "3a", 0, 0, 0], ["K", "6c", 0, 0, 0.1364], ["K", "6c", 0, 0, 0.2834], ["Cu", "3b", 0, 0, 0.5], ["Sb", "6c", 0, 0, 0.4114]], "relaxed_in": "r²SCAN+rVV10", "before_relaxation": {"source": "a calculated one from the Materials Project", "space_group": "R-3m", "cell": {"a": 5.949, "c": 28.09}, "sites": [["K", "3a", 0, 0, 0], ["K", "6c", 0, 0, 0.1353], ["K", "6c", 0, 0, 0.2832], ["Cu", "3b", 0, 0, 0.5], ["Sb", "6c", 0, 0, 0.4117]]}}, "notes_on_the_results": {"notes": ["An estimate puts this formula's other structure higher. It rests on a stored DFT result in the DFT code's r²SCAN, shifted by a fit to the scale of the DFT code's r²SCAN+rVV10. Only the shift depends on a structure that a learned potential relaxed. The nearest is in space group P6_3/mmc, and is estimated to lie about 20 meV per atom higher.", "The relaxed crystal is itself among the listed phases, one from the Materials Project, and the Materials Project or the COD lists a sample in its space group.", "No moments survive from a start with parallel spins.", "The band gap is indirect, from the zone-boundary point k = (0, 0, 1.5) to Γ. The least direct gap lies at Γ. Here k is in the reciprocal axes of the conventional cell."]}, "run_times": {"relaxation_and_ground_state": ["r²SCAN+rVV10 single point, 3 runs (8 atoms): from 5 s (25 k-points) to 13 s (196 k-points) on 4 vCPUs (AMD EPYC), summing to 31 s.", "r²SCAN+rVV10 relaxation (8 atoms, 32 k-points, 6 steps): 15 s on 4 vCPUs (AMD EPYC).", "r²SCAN+rVV10 single point with band energies, 2 runs (8 atoms, 32 k-points): 6 s (bands at 6 k-points) and 11 s (bands at 39 k-points) on 4 vCPUs (AMD EPYC).", "r²SCAN+rVV10+SOC single point with band energies, 2 runs (8 atoms, 25 k-points): 7 s (bands at 8 k-points) and 7 s (with a search for the band edges over many further k-points) on 16 vCPUs (AMD EPYC).", "Together these used 7.9 vCPU-minutes."]}}